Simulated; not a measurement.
{"formula": "TiCoBi", "space_group": "F-43m", "property": "band gap", "method": {"name": "HSE06, without phonons or spin–orbit coupling, but for the values that name the coupling", "program": "dft", "known_error": "In our tests on eight compounds of Cr, Fe, Co or Ni without moments, HSE06's gap was always wider than the measured one, by 0.5 to 2.3 eV, about as much as it lay above plain r²SCAN's."}, "notes": ["HSE06's band edges were sought on its k-mesh, at points where the ground state's bands lie at or near their edges, and where its own levels pointed to a narrower gap. So a place that symmetry doesn't fix is usually taken from those bands, and is only rough.", "The change that spin–orbit coupling makes to the gap is from HSE06 made self-consistent with it.", "Coordinates of k are in the reciprocal axes of the conventional cell.", "The remaining notes are on the crystal's structure and ground state.", "r²SCAN puts the magnetic metals Cr, Fe and Co too low in energy beside many of their compounds, so one that has been made can seem unstable, most of all where that element is among its competing phases."], "values": {"band_gap_eV": 1.15, "gap_type": "indirect", "valence_top_at": "Γ", "conduction_bottom_at": "X", "least_direct_gap_eV": 2.17, "least_direct_gap_at": "near k = (0.25, 0.17, 0)", "band_gap_with_spin_orbit_eV": 1.11, "least_direct_gap_with_spin_orbit_eV": 2.09}, "structure": {"cell": {"a": 5.987}, "sites": [["Ti", "4a", 0, 0, 0], ["Co", "4c", 0.25, 0.25, 0.25], ["Bi", "4b", 0.5, 0.5, 0.5]], "relaxed_in": "r²SCAN", "starting_structure": "a calculated one, made by putting other elements into a structure from the Materials Project or the Crystallography Open Database and relaxing it with the learned potential PET-OMat"}, "ground_state": {"method": "r²SCAN", "program": "dft", "energy_above_hull_meV_per_atom": 1, "band_gap_eV": 1.01, "band_gap_with_spin_orbit_eV": 0.98, "magnetic_order": "none"}, "run_times": {"this_property": ["HSE06 single point with band energies, 2 runs (3 atoms): 6 s (4×4×4 k-mesh, bands at 1 k-point) and 13 s (7×7×7 k-mesh, bands at 6 k-points) on 16 vCPUs (AMD EPYC).", "HSE06+SOC single point with band energies (3 atoms, 4×4×4 k-mesh, bands at 1 k-point): 29 s on 16 vCPUs (AMD EPYC).", "Together these used 13 vCPU-minutes."]}}